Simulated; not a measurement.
{"formula": "Y6AlSe3", "space_group": "P2_1/m", "property": "altermagnetism and spin splitting", "method": {"name": "r²SCAN+rVV10", "program": "dft", "known_error": "Its classing of a given order agreed with a second analysis for all 137 antiferromagnets in our tests, so it is as sure as the calculated order and structure."}, "notes": ["The remaining notes are on the crystal's structure and ground state.", "r²SCAN+rVV10 can give a metal moments that are too large, or that the real one lacks, and can choose the wrong order."], "values": {"is_altermagnet": false, "largest_spin_moment_within_a_sphere_μB": 0.22}, "structure": {"cell": {"a": 11.799, "b": 3.925, "c": 11.983, "beta": 107.89}, "sites": [["Y", "2e", 0.0017, 0.25, 0.3605], ["Y", "2e", 0.1175, 0.25, 0.9277], ["Y", "2e", 0.3777, 0.25, 0.5311], ["Y", "2e", 0.579, 0.25, 0.9011], ["Y", "2e", 0.6992, 0.25, 0.2514], ["Y", "2e", 0.7694, 0.25, 0.7355], ["Al", "2e", 0.4484, 0.25, 0.303], ["Se", "2e", 0.0629, 0.25, 0.1478], ["Se", "2e", 0.352, 0.25, 0.9242], ["Se", "2e", 0.8277, 0.25, 0.5075]], "relaxed_in": "r²SCAN+rVV10", "starting_structure": "a calculated one from the Alexandria database"}, "ground_state": {"method": "r²SCAN+rVV10", "program": "dft", "energy_above_hull_meV_per_atom": 84, "magnetic_order": "antiferromagnetic"}, "notes_on_the_results": {"notes": ["In the calculated order, spins are parallel out to 3.93 Å, and opposed in all of the Y4–Y4 pairs at 3.96 Å and in all of the Y4–Y5 pairs at 4.00 Å. An element's sites are numbered as they come in the structure. The real crystal's pattern can be another.", "It isn't an altermagnet, since a translation takes one spin's atoms to the other's, which makes the two spins' bands the same at every k-point. None of the orders that were searched is one."]}}